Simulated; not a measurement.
{"title": "Diffusion of Zr through NbAl₃, by Al vacancies", "series": ["Guests in NbAl₃, on the Al site", "Zr in intermetallic compounds, on a host atom's site"], "method": "Plane-wave PAW DFT in our DFT code, in a neutral periodic cell of the ideal crystal, of fixed size, at 0 K, with no zero-point energy or spin–orbit coupling. The learned potential PET-OMat-S 1.0 proposed starting structures, and gives none of the values. r²SCAN relaxed them with quicker settings: a 2×2×2 k-mesh, a smearing of 0.2 eV, coarser grids, larger cores for a host's late metals, and plane waves that fade out around 390 eV. r²SCAN's energies are single points at those structures, on a 6×6×5 mesh (interpolated from a coarser one) with that cutoff at 390 eV and a search for lower electronic and magnetic states, and are extrapolated from a smearing of 0.1 eV to none. PBEsol, RPBE and optB86b-vdW gave single points on the coarse mesh, with spin only where r²SCAN has moments and with those structures stretched to each one's own lattice, and take r²SCAN's correction for the mesh.", "search": "The potential found 17 forms and tried 73 paths between them. r²SCAN then made 15 relaxations, screened the saddles that could matter by single points, and made 5 climbing-image elastic bands, from bent starts. No saddle's vibrations were calculated. The search allows one vacancy, within 5.2 Å of the guest, and at most one host atom on a wrong site, so it leaves out clusters of vacancies. This is diffusion through the perfect lattice, while in a real film grain boundaries are often much faster.", "definitions": "The migration barrier is the highest saddle of the lowest path found on which the guest can travel without end, over the defect's lowest form. The pair has to travel as a whole, so the vacancy must also get round the guest, or leave it and come back. A binding energy is positive where the two attract. The activation energies are the highest saddle over the lone guest on its site, with and without the cost of making the vacancy, and hold at low temperature while few guests are paired. But where a vacancy costs less than the binding energy, most guests on these sites are paired in equilibrium, so the one with equilibrium vacancies counts from the pair, and equals the migration barrier. Clusters aren't allowed for. A guest that prefers another sort of site has to pay that difference too. A removed host atom goes to a reservoir at either of two limits. Each is where the host meets that pure element (body-centred cubic Nb; face-centred cubic Al) or, if that comes first, where the other element's vacancies cost nothing. Each method has its own limits, which are named as in r²SCAN. These are outer bounds, which ignore antisites, the host's other compounds and any that the guest would form. A relaxation volume is by how much the defect would swell the crystal at a fixed shape (which the bulk modulus also assumes), and directions are on the conventional cell's three axes.", "known_errors": "Against measurements, the main method's activation energies with equilibrium vacancies, taken at a pure element's chemical potential or midway between the two and not at these records' narrower limits, were 51% off on average (2.25 eV, and at worst 101% too high, for Mo in MoSi₂) for 10 cases in TiC, ZrC, NbC, NiAl, MoSi₂, TiSi₂, CoSi₂ and TiN, and 9 were too high. That misses our mark for the values. The other functionals erred alike. The cell's size and the search's limits explain a part. The rest, which wasn't tested, is probably that real samples are off stoichiometry, and diffuse by clusters of defects or along boundaries. So diffusion in a real film may be many decades faster. The barrier wasn't checked apart from the other terms. In tests, a final mesh 1.6 times as dense moved 9 barriers by 0.01 eV on average (0.4% of their size, and 0.03 eV at most), and 21 vacancies' formation energies by 0.03 eV on average (1.4% of their size, and 0.13 eV at most). Cells of twice the size moved 14 barriers by 0.09 eV on average (3.0% of their size, and 0.39 eV at most), and 12 vacancies' formation energies by 0.07 eV on average (2.3% of their size, and 0.29 eV at most). VASP in our DFT code's place moved 7 barriers by 0.01 eV on average (0.3% of their size, and 0.02 eV at most), and 4 vacancies' formation energies by 0.01 eV on average (0.3% of their size, and 0.02 eV at most). The search can miss a lower path or form. Of 53 routes that a test searched again, twice as hard and with other potentials, 4 ended with a saddle or a resting form over 0.1 eV lower, and 2 with one that much higher, by up to 23% of the barrier. Binding energies are less sure in proportion. The denser mesh moved 7 of them by 0.03 eV on average (9% of their size, and 0.06 eV at most), and the larger cells moved 10 by 0.04 eV (10%, and 0.14 eV at most).", "host": {"name": "NbAl₃", "structure": "TiAl₃ type", "space_group": "I4/mmm (139)", "r²SCAN lattice constants, Å": [3.835, 3.835, 8.579], "r²SCAN bulk modulus, GPa": 136, "supercell": "108 sites, at least 11.5 Å from their images", "formation energy, eV per atom": {"r²SCAN": -0.48, "PBEsol": -0.42, "RPBE": -0.42, "optB86b-vdW": -0.42}, "r²SCAN mean Bader charges, e": {"Nb": -0.58, "Al": 0.19}, "r²SCAN chemical potentials, in eV from the pure elements'": {"Nb-rich": {"Nb": 0.0, "Al": -0.64}, "Al-rich": {"Nb": -1.93, "Al": 0.0}}}, "values": {"migration barrier, eV": {"r²SCAN": 1.47, "PBEsol": 1.32, "RPBE": 1.29, "optB86b-vdW": 1.28}, "vacancy's formation energy, eV": {"against pure Al": {"r²SCAN": 2.42, "PBEsol": 2.29, "RPBE": 2.06, "optB86b-vdW": 2.18}, "Nb-rich": {"r²SCAN": 1.78, "PBEsol": 1.73, "RPBE": 1.5, "optB86b-vdW": 1.62}, "Al-rich": {"r²SCAN": 2.42, "PBEsol": 2.29, "RPBE": 2.06, "optB86b-vdW": 2.18}}, "activation energy with equilibrium vacancies, eV": {"Nb-rich": {"r²SCAN": 3.08, "PBEsol": 2.9, "RPBE": 2.63, "optB86b-vdW": 2.74}, "Al-rich": {"r²SCAN": 3.72, "PBEsol": 3.47, "RPBE": 3.19, "optB86b-vdW": 3.3}}, "binding energy of the lowest pair, eV": {"r²SCAN": 0.18, "PBEsol": 0.15, "RPBE": 0.15, "optB86b-vdW": 0.16}, "activation energy at a fixed concentration of vacancies, eV": {"r²SCAN": 1.3, "PBEsol": 1.17, "RPBE": 1.13, "optB86b-vdW": 1.13}, "the path's highest hop that moves the guest": {"in which": "an atom of Al moves 2.37 Å", "its top over the lowest pair, eV": {"r²SCAN": 1.47, "PBEsol": 1.32, "RPBE": 1.29, "optB86b-vdW": 1.28}}, "directions": "That barrier is for travel within the (0 0 1) plane or any equivalent. A vacancy that goes further than 5.2 Å from the guest wasn't tried, and might open more directions at that barrier.", "migration barrier in all three dimensions (an upper bound), eV": {"r²SCAN": 1.94, "PBEsol": 1.82, "RPBE": 1.72, "optB86b-vdW": 1.73}, "agreement": "r²SCAN, PBEsol, RPBE and optB86b-vdW put the migration barrier from 1.28 to 1.47 eV, a spread of 13% of r²SCAN's value."}, "rates": {"about": "Each is log₁₀ of a rate in s⁻¹, as ν exp(−E/kT) with that functional's energy. ν is 6.2 THz, the frequency in a sine-shaped well of the limiting hop's r²SCAN height, length and mass. That leaves out the entropy and the number of equivalent hops, which can add two or more decades, and an error of 0.1 eV is 0.75 decades at 400 °C.", "one pair's passages over the highest saddle": {"100 °C": {"r²SCAN": -7.1, "PBEsol": -5.1, "RPBE": -4.6, "optB86b-vdW": -4.5}, "400 °C": {"r²SCAN": 1.8, "PBEsol": 2.9, "RPBE": 3.1, "optB86b-vdW": 3.2}, "800 °C": {"r²SCAN": 5.9, "PBEsol": 6.6, "RPBE": 6.7, "optB86b-vdW": 6.8}}}, "the lowest form, in r²SCAN": {"form": "The guest is on a site of Al, 0.01 Å from its centre. Empty site: Al (3.8 Å from the guest).", "guest's nearest atoms' distances, Å": {"Nb": [2.81, 2.81, 2.83, 2.83], "Al": [2.87, 2.87, 2.9, 2.9, 2.9, 2.9, 2.91, 2.91]}, "guest's Bader charge, e": 0.92, "guest's Bader volume, Å³": 15.1, "guest's moment, μB": 0.0, "relaxation volume, Å³": 7.7, "atoms around the guest (x y z from it, Å)": "Nb 2.02 -1.95 0.00; Nb -2.02 -1.95 0.00; Nb -2.00 2.00 0.00; Nb 2.00 2.00 0.00; Al 0.00 -2.00 2.07; Al 0.00 -2.00 -2.06; Al 1.96 0.01 -2.14; Al 1.96 0.01 2.14; Al -1.96 0.01 2.14; Al -1.96 0.01 -2.14; Al 0.00 1.98 2.14; Al 0.00 1.98 -2.14"}, "the highest saddle, in r²SCAN": {"on a hop in which": "an atom of Al moves 2.37 Å", "that atom's nearest atoms' distances, Å": {"Al": [2.62, 2.74, 2.74, 2.91, 3.17], "Nb": [2.63, 2.7], "Zr": [2.86]}, "guest's nearest atoms' distances, Å": {"Al": [2.78, 2.82, 2.86, 2.88, 2.93, 2.93, 2.99, 2.99, 3.46], "Nb": [2.85, 2.89, 2.97, 3.02]}, "guest's moment, μB": 0.0, "relaxation volume, Å³": 9.1, "atoms around the guest (x y z from it, Å)": "Al -1.78 2.14 -0.03; Al 2.04 -1.94 -0.02; Nb -1.74 0.17 -2.25; Al -1.06 -2.66 0.03; Al -1.72 0.12 2.30; Nb 0.22 -1.80 2.24; Al 0.19 -1.84 -2.27; Al 2.11 2.04 -0.02; Nb 0.19 2.05 2.14; Al 0.19 2.06 -2.15; Al 2.12 0.12 2.10; Nb 2.10 0.11 -2.16; Al -3.46 0.04 0.00"}, "path": {"about": "Energies here are r²SCAN's with the quicker settings, over form A, which is the lowest with the final ones. These hops can be repeated without end, and each round advances the guest by 1.92 Å along [1 0 0] on average.", "forms": {"A": {"energy, eV": 0.0, "form": "The guest is on a site of Al, 0.01 Å from its centre. Empty site: Al (3.8 Å from the guest)."}, "B": {"energy, eV": 0.32, "form": "The guest lies off the sites, 0.94 Å from the nearest. Empty sites: Al (0.9 Å from the guest), Al (1.8 Å from the guest)."}, "C": {"energy, eV": 1.23, "form": "The guest is on a site of Al, 0.01 Å from its centre. Empty site: Al (3.8 Å from the guest)."}}, "hops": [{"from": "B", "to": "C", "in which": "an atom of Al moves 2.37 Å", "top, eV": 1.52}, {"from": "C", "to": "B", "in which": "an atom of Al moves 2.37 Å", "top, eV": 1.52}, {"from": "B", "to": "B", "in which": "the guest moves 0.84 Å", "top, eV": 0.34}]}, "run_times": ["r²SCAN relaxation of the perfect supercell, in our DFT code (108 atoms): 38 s on 16 vCPUs (AMD EPYC).", "r²SCAN single points at the full cutoff, on the fine mesh with a search for lower electronic states, and on the coarse mesh, in our DFT code, 7 runs (107 to 108 atoms): 23 to 34 s each on one H100.", "single points in PBEsol, RPBE, optB86b-vdW, in our DFT code, 4 runs (107 to 108 atoms): 9 to 24 s each on one H100.", "relaxations of a reference crystal or molecule in each functional, in our DFT code, 8 runs (1 to 4 atoms): 5 to 50 s each on 8 vCPUs (AMD EPYC, Intel Xeon).", "a search for forms and paths with the learned potential PET-OMat-S 1.0, which only proposes structures (107 atoms): 386 s on 8 vCPUs (AMD EPYC).", "a stretch of the search for the lowest path, which is many r²SCAN relaxations and elastic bands, in our DFT code (107 atoms): 121 s on one H100.", "a search for single sites' forms with the learned potential PET-OMat-S 1.0, which only proposes structures, 2 runs (107 to 108 atoms): 67 to 276 s each on 4 vCPUs (AMD EPYC).", "r²SCAN relaxations of one site, in our DFT code, 2 runs (107 to 108 atoms): 109 to 128 s each on 8 vCPUs (AMD EPYC, AMD EPYC 9755)."]}